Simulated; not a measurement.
{"formula": "Ta4Ir5Sb5", "space_group": "I-4", "property": "phonon spectrum", "method": {"name": "harmonic phonons by finite displacements in r²SCAN", "program": "The DFT code for the forces and phonopy 4.13 for the interpolation, with our own scripts for the force constants and sums", "known_error": "In our tests of r²SCAN on insulators without moments, the highest optical frequency at Γ, without any longitudinal shift, was typically 1.3% from the measured one (91 crystals) and the entropy at 298 K 1.2% (62), with nine in ten within about 6 and 4%, but one soft polar mode was 30% too low."}, "notes": ["The force constants are from frozen waves at 4 distinct wavevectors, on a superlattice that is at least 12 Å across.", "The LO–TO splitting is from Born charges and ε∞ found by perturbation theory with r²SCAN.", "The optical frequencies at Γ are without the shift of the longitudinal modes.", "The sums over the modes are given whether or not the crystal survives to each temperature, and leave out anharmonicity and thermal expansion.", "An instability between the calculated wavevectors could be missed, as could a weak one to a uniform strain.", "The Debye temperature is that of a Debye spectrum with the same mean frequency, and can lie far from the usual one, which rests on the sound waves.", "The dispersion's lines are in the reciprocal axes of the conventional cell, and run from Γ up to the wave that doubles the primitive cell. A point with * is interpolated, which is least sure for the lowest branches, and can make a real mode imaginary. At ζ = 0 the longitudinal modes have their shift for that direction.", "Wavevectors q are in the reciprocal axes of the conventional cell. After ≡ comes the shortest equivalent one.", "The values leave out spin–orbit coupling."], "caution": "The crystal's structure or ground state is in some doubt; see the notes after the results.", "structure": {"cell": {"a": 9.732, "c": 6.221}, "sites": [["Ta", "8g", 0.0974, 0.1983, 0.2538], ["Ir", "2a", 0, 0, 0], ["Ir", "8g", 0.1089, 0.715, 0.4758], ["Sb", "2c", 0, 0.5, 0.25], ["Sb", "8g", 0.089, 0.2185, 0.7572]], "relaxed_in": "r²SCAN", "starting_structure": "a calculated one from the Open Quantum Materials Database"}, "values": {"has_imaginary_modes": false, "highest_frequency_cm-1": 232, "optical_frequencies_at_gamma_cm-1": [91, 100, 105, 105, 112, 112, 114, 114, 114, 129, 131, 131, 132, 136, 145, 145, 153, 153, 153, 153, 164, 166, 166, 169, 180, 181, 188, 188, 188, 200, 200, 208, 210, 210, 213, 217, 219, 219, 220], "highest_longitudinal_frequency_at_gamma_cm-1": 232, "frequencies_at_zone_boundary_cm-1": {"q = (1/2, 1/2, 0)": [48, 56, 59, 64, 93, 102, 104, 105, 111, 111, 117, 118, 126, 129, 132, 133, 136, 139, 140, 146, 146, 153, 159, 168, 169, 170, 177, 180, 180, 187, 188, 195, 199, 203, 206, 211, 213, 216, 217, 220, 227, 227], "q = (1/2, 0, 1/2)": [62, 72, 74, 77, 82, 87, 91, 101, 110, 113, 118, 126, 129, 133, 136, 138, 143, 145, 147, 152, 154, 162, 162, 167, 169, 174, 176, 182, 182, 184, 185, 194, 195, 198, 204, 206, 210, 211, 214, 217, 220, 224], "q = (0, 0, 1) ≡ (1, 0, 0)": [65, 75, 77, 77, 85, 86, 86, 92, 111, 111, 118, 119, 125, 131, 131, 139, 140, 143, 143, 149, 152, 152, 160, 163, 163, 164, 175, 178, 181, 184, 184, 202, 202, 204, 206, 206, 212, 213, 220, 225, 225, 231]}, "dispersion_cm-1": {"(ζ, 0, 0)": {"ζ = 0": [0, 0, 0, 91, 100, 105, 105, 112, 112, 114, 114, 114, 129, 131, 132, 132, 136, 145, 145, 153, 153, 153, 153, 164, 166, 167, 169, 180, 181, 188, 188, 198, 200, 200, 208, 210, 213, 217, 218, 219, 220, 232], "ζ = 1/2*": [39, 42, 72, 80, 87, 90, 98, 107, 108, 113, 119, 122, 124, 131, 132, 135, 139, 143, 144, 148, 150, 155, 158, 160, 164, 172, 174, 177, 182, 187, 192, 193, 201, 202, 207, 208, 212, 216, 218, 220, 225, 231], "ζ = 1": [65, 75, 77, 77, 85, 86, 86, 92, 111, 111, 118, 119, 125, 131, 131, 139, 140, 143, 143, 149, 152, 152, 160, 163, 163, 164, 175, 178, 181, 184, 184, 202, 202, 204, 206, 206, 212, 213, 220, 225, 225, 231]}, "(ζ, ζ, 0)": {"ζ = 0": [0, 0, 0, 91, 100, 105, 105, 112, 112, 114, 114, 114, 129, 131, 132, 132, 136, 145, 145, 153, 153, 153, 153, 164, 166, 167, 169, 180, 181, 188, 188, 198, 200, 200, 208, 210, 213, 217, 218, 219, 220, 232], "ζ = 1/4*": [26, 31, 53, 79, 89, 97, 106, 109, 112, 115, 118, 125, 129, 129, 131, 133, 138, 140, 142, 145, 148, 155, 159, 164, 167, 169, 174, 180, 182, 184, 191, 195, 199, 202, 206, 211, 212, 217, 218, 220, 222, 230], "ζ = 1/2": [48, 56, 59, 64, 93, 102, 104, 105, 111, 111, 117, 118, 126, 129, 132, 133, 136, 139, 140, 146, 146, 153, 159, 168, 169, 170, 177, 180, 180, 187, 188, 195, 199, 203, 206, 211, 213, 216, 217, 220, 227, 227]}, "(0, 0, ζ)": {"ζ = 0": [0, 0, 0, 91, 100, 105, 105, 112, 112, 114, 114, 114, 130, 131, 131, 132, 136, 145, 145, 153, 153, 153, 153, 164, 166, 166, 169, 180, 185, 188, 188, 192, 200, 200, 210, 210, 213, 217, 219, 219, 220, 230], "ζ = 1/2*": [64, 64, 75, 86, 88, 88, 96, 96, 106, 106, 112, 124, 126, 136, 142, 142, 144, 149, 150, 150, 153, 157, 157, 169, 172, 172, 178, 180, 184, 184, 186, 188, 197, 197, 208, 208, 209, 212, 212, 212, 220, 229], "ζ = 1": [65, 75, 77, 77, 85, 86, 86, 92, 111, 111, 118, 119, 125, 131, 131, 139, 140, 143, 143, 149, 152, 152, 160, 163, 163, 164, 175, 178, 181, 184, 184, 202, 202, 204, 206, 206, 212, 213, 220, 225, 225, 231]}}, "density_of_states": {"bin_width_cm-1": 20, "percent_of_modes": [0, 1, 2, 5, 8, 10, 12, 15, 12, 14, 16, 4]}, "mean_frequency_cm-1": 152, "mean_frequency_by_element_cm-1": {"Ta": 151, "Ir": 146, "Sb": 160}, "debye_temperature_of_the_mean_frequency_K": 292, "widest_gap_cm-1": 0, "zero_point_energy_meV_per_atom": 28.3, "vibrational_free_energy_meV_per_atom": {"50 K": 28, "100 K": 24, "200 K": 4, "298 K": -27, "600 K": -165, "1000 K": -408}, "vibrational_entropy_J_per_K_mol_atoms": {"50 K": 3.2, "100 K": 11.7, "200 K": 25.6, "298 K": 34.8, "600 K": 51.8, "1000 K": 64.4}, "isochoric_heat_capacity_J_per_K_mol_atoms": {"50 K": 7.4, "100 K": 16.8, "200 K": 22.4, "298 K": 23.8, "600 K": 24.6, "1000 K": 24.8}, "isochoric_specific_heat_at_298_K_J_per_g_K": 0.145, "mean_on_site_force_constant_N_per_m": {"Ta": 265, "Ir": 268, "Sb": 200}, "rms_displacement_along_one_axis_at_298_K_Å": {"Ta": 0.056, "Ir": 0.059, "Sb": 0.064}, "rms_displacement_along_one_axis_at_0_K_Å": {"Ta": 0.027, "Ir": 0.027, "Sb": 0.032}, "rms_displacement_by_axis_at_298_K_Å": {"Ta": {"c": 0.056, "perpendicular to c": 0.057}, "Ir": {"c": 0.059, "perpendicular to c": 0.059}, "Sb": {"c": 0.065, "perpendicular to c": 0.064}}}, "ground_state": {"method": "r²SCAN", "program": "dft", "energy_above_hull_meV_per_atom": 0, "magnetic_order": "none"}, "notes_on_the_results": {"notes": ["The zone's boundary is listed only where a wave doubles the cell. The softest mode there has 43% of its kinetic energy on Ir, 33% on Ta and 25% on Sb, and moves the atoms mostly perpendicular to c. Ir moves furthest.", "The spectrum has no gap wider than 6 cm⁻¹.", "The remaining notes are on the crystal's structure and ground state.", "Without spin–orbit coupling, a narrow gap in r²SCAN of a compound of Sb, Te, Hg or Tl can be too wide as well as too narrow."]}, "run_times": {"this_property": ["r²SCAN single point, 97 runs: from 11 s (14 atoms, 128 k-points) to 2.2 min (28 atoms, 64 k-points) on 16 vCPUs, summing to 94 min.", "r²SCAN DFPT permittivity and Born charges with their ground state (14 atoms, 48 k-points, further k-points of its own for the field's response): 19 s on 16 vCPUs (AMD EPYC).", "phonopy, phonon spectrum and thermal properties from given force constants (14 atoms): 5 s on 4 vCPUs (AMD EPYC).", "phonopy, phonon density of states from given force constants (14 atoms): 3 s on 4 vCPUs (AMD EPYC).", "phonopy, phonon dispersion from given force constants (14 atoms): 2 s on 4 vCPUs (AMD EPYC).", "Together these used 25 vCPU-hours."]}}